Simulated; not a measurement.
{"formula": "CaB2O4", "space_group": "Cc", "property": "spin–orbit splittings at the band edges", "method": {"name": "r²SCAN with spin–orbit coupling", "program": "dft", "known_error": "In our tests on 11 semiconductors with no atom heavier than tellurium, r²SCAN's split-off energies were typically 5% under the measured ones (in Carrier and Wei, arXiv:cond-mat/0403409), while its gaps are usually too narrow, and its spin splittings have had only one test against measurement (Sakano et al., arXiv:1205.3005)."}, "notes": ["The bands, and so the gap, were made self-consistent with spin–orbit coupling, with no atom moved.", "Coordinates of k are in the reciprocal axes of the conventional cell.", "The remaining notes are on the crystal's structure and ground state.", "The gap in r²SCAN is typically 20 to 30% too narrow, by our tests."], "caution": "The crystal's structure or ground state is in some doubt; see the notes after the results.", "values": {"r²SCAN_gap_without_the_coupling_eV": 6.66, "r²SCAN_gap_with_the_coupling_eV": 6.66, "valence_top_at": "zone-boundary point k = (0, 1, 0)", "conduction_bottom_at": "near k = (0.5, 0, −0.5)", "valence_spin_splitting_meV": 0, "valence_spin_splitting_coefficient_α_eV_Å": "under 0.05", "conduction_spin_splitting_meV": 0}, "structure": {"cell": {"a": 5.143, "b": 11.833, "c": 4.766, "beta": 106.95}, "sites": [["Ca", "4a", 0, 0.1532, 0], ["B", "4a", 0.0752, 0.4795, 0.9077], ["B", "4a", 0.2886, 0.1348, 0.5936], ["O", "4a", 0.086, 0.209, 0.5276], ["O", "4a", 0.2381, 0.4904, 0.7063], ["O", "4a", 0.3321, 0.0576, 0.8182], ["O", "4a", 0.4611, 0.1344, 0.4152]], "relaxed_in": "r²SCAN", "starting_structure": "a calculated one from the Open Quantum Materials Database"}, "ground_state": {"method": "r²SCAN", "program": "dft", "energy_above_hull_meV_per_atom": 94, "magnetic_order": "none"}, "notes_on_the_results": {"notes": ["Without the coupling, neither edge is a threefold level that lies clear of the other bands, so no split-off energy is given.", "Spins at the valence edge: the band's two branches lie within 1 meV of each other. Near the zone-boundary point k = (0, 1, 0) they have no splitting that is linear in k, or one with a coefficient under 0.05 eV Å. The fit gives about 0.015, which is too small to be resolved here.", "Spins at the conduction edge: the band's two branches lie within 1 meV of each other. The edge is a valley away from the k-points at which time reversal makes them meet, so it has no linear coefficient.", "The remaining notes are on the crystal's structure and ground state.", "The crystal lies 94 meV per atom above another structure of this formula, a measured one (COD 9009534) in space group Pccn."]}, "run_times": {"this_property": ["r²SCAN+SOC single point with band energies (14 atoms, 64 k-points, with a search for the band edges over many further k-points): 11 s on 16 vCPUs (AMD EPYC)."]}}